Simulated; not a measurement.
{"formula": "Ni6ZnSb", "space_group": "P-6m2", "property": "electric field gradients and quadrupole couplings", "method": {"name": "r²SCAN", "program": "our DFT code", "known_error": "In our tests on 74 crystals, none a known magnet or with a U, 83 quadrupole couplings lay typically 10% from the measured ones, but small ones can be far off, and in four salts with nearly degenerate d orbitals Fe's Mössbauer splittings were mostly 1.6 to 3 times too large."}, "notes": ["The gradients are for atoms at rest. Vzz is the tensor's principal value of largest size. A coupling is the size of eQVzz/h, for the isotope's tabulated quadrupole moment Q (Stone, IAEA, INDC(NDS)-0833, 2021). A site's number counts its element's sites in the structure's order.", "Spin–orbit coupling is left out, which can move the gradients at and beside Sb. In our tests it moved some heavy elements' by next to nothing, and Bi's in Bi₂Se₃ by over half."], "caution": "Some of these results are doubtful; see the notes after them.", "values": {"sites": {"Ni1": {"Vzz_1e21_V_per_m2": 2.39, "asymmetry": 0.36, "isotope": "61Ni", "quadrupole_coupling_size_MHz": 9.35, "highest_NQR_line_MHz": 4.78}, "Ni2": {"Vzz_1e21_V_per_m2": 3.52, "asymmetry": 0.51, "isotope": "61Ni", "quadrupole_coupling_size_MHz": 13.8, "highest_NQR_line_MHz": 7.19}, "Zn": {"Vzz_1e21_V_per_m2": -0.44, "asymmetry": 0.41, "isotope": "67Zn", "quadrupole_coupling_size_MHz": 1.29, "highest_NQR_line_MHz": 0.376}, "Sb": {"Vzz_1e21_V_per_m2": -2.42, "asymmetry": 0.32, "Vzz_axis": "along c", "isotope": "121Sb", "quadrupole_coupling_size_MHz": 31.8, "highest_NQR_line_MHz": 9.36}}}, "structure": {"cell": {"a": 5.14, "c": 4.123}, "sites": [["Ni", "3j", 0.5075, 0.4925, 0], ["Ni", "3k", 0.8315, 0.1685, 0.5], ["Zn", "1a", 0, 0, 0], ["Sb", "1d", "1/3", "2/3", 0.5]], "relaxed_in": "r²SCAN", "starting_structure": "a calculated one from the Open Quantum Materials Database"}, "ground_state": {"method": "r²SCAN", "program": "our DFT code", "energy_above_hull_meV_per_atom": 24, "magnetic_order": "antiferromagnetic", "kind_of_order_is_decided_in_this_method": false}, "notes_on_the_results": {"notes": ["By Löwdin's projections, Sb's p orbital along the axis of Vzz holds 1.26 electrons, and the two across it 1.21 each on average. These counts move charge from anions to cations, so they compare only between sites with like neighbours, and to about 0.03 electron. In our tests an imbalance of under 0.2 electron followed the gradient poorly.", "The gradient at Ni1 and Ni2 is less sure than the known error says. In our repeats of gradients over 0.3 × 10²¹ V/m² that passed our other checks, our DFT code's and VASP's sizes differed by over a quarter at 17 of 48 sites of Ni and 12 of 44 of Ir, against 4% of all others.", "At Ni1, Ni2 and Zn, a coarser mesh of k-points may change the gradient by up to a quarter, or by 0.04 × 10²¹ V/m² where it is small.", "The gradients are those of the magnetic state, whose order, uneven filling of the orbitals or slight distortion can give a site a gradient or an asymmetry that the structure's symmetry forbids. Where it makes a site's atoms differ, the largest is given. Vzz runs from +3.13 to +3.52 at Ni2. An NQR line leaves out the hyperfine field of that order, which would split it.", "The remaining notes are on the crystal's structure and ground state.", "The magnetic order is undecided, since the lowest states are too close to rank with confidence. DFT often gives a metal weak moments that the real one lacks, so this one's may not be real."]}, "run_times": {"this_property": ["Our DFT code, r²SCAN single point with electric field gradients, 2 runs (16 atoms, spin-polarised): 74 s (448 k-points) and 2.3 min (990 k-points) on 16 vCPUs (AMD EPYC).", "Our DFT code, r²SCAN single point (16 atoms, 600 k-points, spin-polarised): 1.9 min on 16 vCPUs (AMD EPYC).", "Together these used 88 vCPU-minutes."]}}